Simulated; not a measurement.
{"formula": "KEuMnO3", "space_group": "Cmcm", "property": "magnetic ordering temperature, exchange couplings and magnons", "method": {"name": "r²SCAN+U (U = 5.4 eV on Eu and 1.7 eV on Mn) linear response, with a classical Monte Carlo", "program": "The DFT code and UppASD 6.0.2", "known_error": "Our tests had too few crystals with such spins to give its error."}, "notes": ["These values belong to the calculated collinear order, which may well not be the real one, and another order would have others.", "The spins are turned slightly, with all the electrons free to relax, and the energy is mapped on E = −Σ J e·e over pairs of unit vectors, so a positive J favours parallel spins.", "The response is on a k-mesh of 72 points, with 252 empty bands and a smearing of 0.05 eV.", "The Curie–Weiss temperature is much rougher than an ordering temperature, and can have the wrong sign where couplings compete.", "With a U the couplings and magnons may still be too strong. Classical spins order too low, which can hide that in the temperature.", "The remaining notes are on the crystal's structure and ground state.", "r²SCAN puts Eu's filled 4f levels too high, which narrows the gap of a compound of divalent Eu or closes it, and its volume can be 5% too small. It also binds trivalent Eu too weakly, by about 0.6 eV for each Eu atom beyond its usual error, in our test against measurement.", "Beside the open 4f shell of trivalent Ce, Eu or Yb, the gap in r²SCAN+U usually opens at the 4f levels, and was 4 to 8 times too narrow in our tests on five oxides.", "r²SCAN+U can choose the wrong magnetic order, or give one to a crystal that really has none."], "caution": "Some of these results are doubtful; see the notes after them.", "structure": {"cell": {"a": 3.613, "b": 12.027, "c": 9.764}, "sites": [["K", "4c", 0, 0.2684, 0.25], ["Eu", "4a", 0, 0, 0], ["Mn", "4c", 0, 0.54, 0.25], ["O", "4c", 0, 0.9549, 0.25], ["O", "8f", 0, 0.3908, 0.5703]], "relaxed_in": "r²SCAN+U (U = 1.7 eV on Mn)", "starting_structure": "a calculated one from the Open Quantum Materials Database"}, "values": {"neel_temperature_K": null}, "ground_state": {"method": "r²SCAN+U", "program": "dft", "energy_above_hull_meV_per_atom": 137, "magnetic_order": "antiferromagnetic"}, "notes_on_the_results": {"notes": ["None of the figures below is given as a value, since its Eu has the moment of the trivalent ion, whose real orbital moment cancels its spin, so that the real crystal may lack the model's spins on Eu.", "In this calculation it is an insulator, with a gap of 0.75 eV. That is judged on a k-mesh, between whose points so narrow a gap may close. Its spins are Eu 6.03 and Mn 4.88 μB, with what they induce around them.", "The chief couplings in meV, each with the first atom's number of such neighbours and how their spins lie: Eu–Mn −2.6 (2 at 3.07 Å, opposed), +1.0 (2 at 3.07 Å, parallel); Eu–Eu +0.49 (2 at 3.61 Å, opposed); Mn–Mn −26.5 (2 at 3.61 Å, opposed), −4.4 (2 at 4.98 Å, opposed), −1.0 (4 at 6.15 Å, parallel), +0.15 (2 at 6.28 Å, parallel), −0.08 (2 at 6.28 Å, opposed).", "All of one atom's couplings add up to: Eu +5.43, Mn +65.2 meV. In such a sum each counts as positive where it favours this order. The model fades them out between 7 and 14 Å, and each sum is of the faded ones, though the chief couplings are given whole. Pairs that the crystal's symmetry relates have different couplings in this order, which no Heisenberg model on a rigid lattice would give. One cause may be that the order strains the cell, so that the pairs' lengths differ from those listed by up to 0.03 Å. The couplings are therefore averaged for all but the magnons, and then add up to: Eu −1.70, Mn +57.7 meV. In the model, parallel spins lie 32 meV per spin above this order, with the structure held.", "Cooled in UppASD, the model ends in a spiral or canted state, 0.76 meV per spin below this order. That gain is 5.1% of the cooled state's energy. In that state the Eu–Mn pairs at 3.07 Å that are opposed in this order have a mean cosine of 0.00, and the Eu–Mn pairs at 3.07 Å that are parallel in this order have a mean cosine of 0.00.", "In a classical Monte Carlo (UppASD) the cooled state orders at 50 K, against 223 K in mean field. That state isn't the collinear order that was calculated. In one direction its order has next to no stiffness, since its layers or chains are hardly coupled or since couplings cancel, and a lone layer or chain of such spins never quite orders. So the Monte Carlo's figure is only an estimate: the temperature at which the order spreads across the finite sample that was simulated, or across one of its layers. Whether and where the real crystal orders would depend on its anisotropy and on quantum fluctuations, which are left out. The Curie–Weiss temperature is −110 K for these classical spins.", "With the same couplings, quantum spins that all had one S would have mean-field and Curie–Weiss temperatures (S + 1)/S times as large as these classical ones. But the model's moments differ in size, and if the real spins do too, no such factor holds.", "The remaining notes are on the crystal's structure and ground state.", "Its Eu has a moment of about 6 μB, which marks it as trivalent, or nearly so. The real trivalent ion has no moment in its ground state, since its orbital moment, which is left out here, cancels its spin. r²SCAN+U also puts its one empty majority-spin 4f level at or just above the Fermi level, which closes any real gap or makes it far too narrow.", "In its magnetic order, a distortion strains the crystal by up to 0.3% and shifts atoms by up to 0.03 Å, which is averaged out in the structure that is given."]}, "run_times": {"this_property": ["r²SCAN+U single point (24 atoms, 40 k-points, spin-polarised, light settings): 17 s on 16 vCPUs (Intel Xeon).", "r²SCAN+U single point with exchange couplings (24 atoms, 72 k-points, spin-polarised): 26 min on 32 vCPUs (Intel Xeon).", "UppASD, classical Heisenberg Monte Carlo temperature scan with the model's ground state and spin waves (8 spins and 856 couplings per cell, supercells of some thousands of spins): 61 s on 16 vCPUs (AMD EPYC).", "Together these used 14 vCPU-hours."]}}